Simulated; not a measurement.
{"defect": "a vacancy of O", "place": "4.0 Å into the amorphous La₂O₃ from interface 2, amorphous La₂O₃ over amorphous SiO₂", "stack": "amorphous La₂O₃ on amorphous SiO₂", "series": ["the O vacancy in a stack of amorphous La₂O₃ on amorphous SiO₂, by its depth at interface 2, amorphous La₂O₃ over amorphous SiO₂"], "model": "The clean cell has 195 atoms and is 11.0 × 11.0 Å in the plane. It repeats 13 Å of amorphous La₂O₃ and 13 Å of amorphous SiO₂, with no vacuum. The periodic stack has 13 Å of amorphous La₂O₃ and 13 Å of amorphous SiO₂, with two abrupt interfaces and no hydrogen. Both glasses were melted and quenched together, with walls to keep their cations from mixing, on the learned potential NEP89, and then annealed on the learned potential PET-MAD, while a restraint kept the layers from polarising along the normal. This one was chosen from 8 that r²SCAN relaxed, by their energies, gaps, built-in fields and odd coordinations. r²SCAN aged it by keeping whichever of 280 local disturbances lowered it, and relaxed its atoms and its period at a fixed area. It is one model of many possible local structures.", "method": "Plane-wave PAW DFT in our DFT code, with waves that fade out about a cutoff of 510 eV and end at 561, the one k-point (¼, ¼, ¼) and 0.01 eV of Gaussian smearing. The meta-GGA r²SCAN and the screened hybrid HSE06 each relaxed all the atoms, at a fixed lattice. The learned potential PET-MAD, which knows no charge, relaxed 40 starts near this site and proposed 10 forms. Rough neutral single points, and then the relaxed states' orbitals, suggested which charges could be stable with the Fermi level between about -0.2 and 5.0 eV on HSE06's scale below. No charge past ±4 was tried, nor past ±2 in a cell that differs from the clean one only by an O atom or an added H. r²SCAN relaxed the likeliest forms, and some that were built by rule, with the charge +2, +1, 0, −1 or −2. In each charge that it held, it also relaxed any new form among the lowest two that another learned potential found from those forms and 32 or more distortions. That search had two rounds, whose starts and forms are counted together, repeats included. The second had more and other distortions, and handed up to twice as many forms to r²SCAN. HSE06 relaxed the lowest of them and further starts, with the charge +2, +1, 0, −1 or −2. Each charge's lowest state was then solved again, in every functional, with a free spin and a search for lower electronic states. A charge counts only if it stays at the defect. Its periodic images are removed by this study's own solution of Komsa and Pasquarello's model, with a Gaussian charge and a fitted dipole between layers of calculated permittivity, lined up at the far atoms. As a check, HSE06 relaxed each state again in a cell of twice the area, without that search. A layer's band edges are calculated apart, in the same functional on a k-mesh, and lined up by the potential at its inner atoms. They are the bulk material's, and lack a thin layer's confinement, though a monolayer's are those of the lone sheet. A crystal's have r²SCAN's shift from spin–orbit coupling, which nothing else has, and a glass's lie in the tails of its bands. No energy has vibrations or temperature.", "known_errors": "Against 10 measured levels of dangling bonds at Si and SiC under SiO₂, HSE06 was 0.58 eV off on average (28% of the gap). That failed our check, as it did no better between like cases than predicting no change. On Si its +1/0 levels were on average 0.31 eV too low (28%), and its 0/−1 levels 0.13 eV too high (12%). On SiC those of a C adatom over a second-layer C, which may not be the measured centre, were 2.01 eV too high (62%). Against 46 measured levels of main-group defects in bulk crystals, placed in the middle of such stacks' channels, HSE06 gave a value for 43, and was 0.13 eV off on average (7% of the gap). That missed our marks, but beat predicting no change between like cases. Against 24 measured levels of transition metals placed likewise, HSE06 was 0.18 eV off on average (13% of the gap). That passed our check. Against 9 measured levels in insulators, which are less surely assigned, HSE06 gave a value for 7, and was 0.54 eV off on average (8% of the insulator's calculated gap), mostly too low. That missed our marks, but beat predicting no change between like cases. Against 36 measured valence offsets at insulators, HSE06 was 0.73 eV off on average (36% of their size), mostly too low. That missed our marks, but beat predicting no change between like cases. HSE06's isotropic hyperfine couplings were a median of 22% from 9 measured ones. That missed our marks, but beat predicting no change between like cases. A 4×4 k-mesh moved r²SCAN's formation energies of seven defects by up to 0.03 eV (about 1%) in a stack on Si that is 12 Å wide, and a Si vacancy's by 0.18 eV (about 5%) in one of 11 Å. The search for forms had one round unless the method says two, and it can miss a lower one, above all in a glass. After one round, a harder search put some charge over 0.1 eV lower in r²SCAN in 18 of 70 random defects, by 0.55 eV on average (19% of those formation energies) and up to 1.3. After two, a third round did so in 8 of 50 others, by 0.47 eV on average (23% of those formation energies) and up to 1.0. A state with fewer than two unpaired electrons had our DFT code's light search for lower electronic states, and its standard one lowered none of 180 such states. In 139 defects, VASP's r²SCAN levels on the same structures differed by 0.02 eV on average (0.8% of the first layer's HSE06 gap).", "notes": ["In HSE06's charge +2 every held start rebonded, so that the defect left the site at which it was made, or spread into the glass. A level to a charge that stayed includes that rearrangement, which needn't be undone when the carrier returns.", "In charge +2 the atoms ended in different forms in HSE06 and r²SCAN, so part of their difference is one of structure.", "In a cell of twice the area, charge −2 relaxed to other bonds, which is part of its change there.", "In HSE06's charge +2 and +1 the atoms that have moved or rebonded reach nearly or right across the cell, so that form may need its own periodic images. A cell of twice the area gave no check of it.", "No vacancy was annealed. An ionic glass can close up around an ionised one, so charge +2 may reach lower forms, which would raise its levels. In two bulk cells of amorphous IGZO, anneals gained 0.5 to 0.9 eV, though much of that may have been the glass's own ageing.", "A level within about 1 eV of an edge of amorphous La₂O₃ may be that of a carrier which the glass traps by itself, beside the defect.", "In TASK charge −1 and −2 has another spin than in HSE06."], "conventions": "Edges, levels and orbitals count from each functional's own valence edge of amorphous La₂O₃, where that layer comes nearest to the defect. A formation energy has the Fermi level there, and exchanges atoms with O₂ molecules. Atoms keep their numbers in the clean stack. The near atoms' places count from the defect's centre, with z across the layers. Each is at its periodic image nearest that, so a bond may cross the cell's edge. An IAO charge is an atom's charge in our DFT code's intrinsic atomic orbitals. A distortion includes any shift of whole layers against each other, which so small a cell can exaggerate.", "the_site_in_the_clean_stack_in_HSE06": {"atoms": [{"atom": "O71", "bonds_angstrom": ["La 2.316", "La 2.493", "La 2.504", "La 2.576"], "bond_angles_degrees": [94.8, 97.2, 97.2, 102.8, 132.9, 139.0], "iao_charge": -0.74}], "distances_between_its_neighbours_angstrom": [3.62, 3.73, 3.76, 3.81, 4.49, 4.68]}, "band_edges_eV": {"HSE06": {"amorphous La₂O₃": {"valence": 0.0, "conduction": 4.72}, "amorphous SiO₂": {"valence": -2.09, "conduction": 5.38}}, "HISS": {"amorphous La₂O₃": {"valence": 0.0, "conduction": 5.35}, "amorphous SiO₂": {"valence": -2.39, "conduction": 6.15}}, "TASK": {"amorphous La₂O₃": {"valence": 0.0, "conduction": 4.85}, "amorphous SiO₂": {"valence": -2.16, "conduction": 6.33}}, "r²SCAN": {"amorphous La₂O₃": {"valence": 0.0, "conduction": 3.73}, "amorphous SiO₂": {"valence": -1.97, "conduction": 4.39}}}, "lowest held charges as the Fermi level rises through the gap of amorphous La₂O₃": {"HSE06": ["+2", "0", "−1", "−2"], "HISS": ["+2", "0", "−1", "−2"], "TASK": ["+2", "+1", "−1", "−2"], "r²SCAN": ["+2", "+1", "0", "−1"]}, "charge_transition_levels": [{"charges": "+2/+1", "eV": {"HSE06": 4.71, "HISS": 5.28, "TASK": 3.7, "r²SCAN": 2.47}, "against amorphous La₂O₃": {"in the gap": ["HSE06", "HISS", "TASK", "r²SCAN"]}, "in_HSE06": {"both_charges_can_be_the_lowest": false, "mass_weighted_distortion_angstrom_root_u": 25.5, "note": "The two charges differ in their bonds, so the distortion and any relaxation energy include that rebonding, which may have a barrier.", "from the edges of amorphous La₂O₃, eV": {"over_valence": 4.71, "under_conduction": 0.01}, "from the edges of amorphous SiO₂, eV": {"over_valence": 6.8, "under_conduction": 0.67}, "at the fixed atoms of charge +2": {"vertical_level_eV": 4.69}, "at the fixed atoms of charge +1": {"vertical_level_eV": 2.14}}}, {"charges": "+2/0", "eV": {"HSE06": 4.28, "HISS": 4.81, "TASK": 3.8, "r²SCAN": 2.84}, "against amorphous La₂O₃": {"in the gap": ["HSE06", "HISS", "TASK", "r²SCAN"]}, "in_HSE06": {"both_charges_can_be_the_lowest": true, "mass_weighted_distortion_angstrom_root_u": 32.9, "note": "The two charges differ in their bonds, so the distortion and any relaxation energy include that rebonding, which may have a barrier.", "from the edges of amorphous La₂O₃, eV": {"over_valence": 4.28, "under_conduction": 0.44}, "from the edges of amorphous SiO₂, eV": {"over_valence": 6.38, "under_conduction": 1.09}}}, {"charges": "+1/0", "eV": {"HSE06": 3.86, "HISS": 4.34, "TASK": 3.9, "r²SCAN": 3.22}, "against amorphous La₂O₃": {"in the gap": ["HSE06", "HISS", "TASK", "r²SCAN"]}, "in_HSE06": {"both_charges_can_be_the_lowest": false, "mass_weighted_distortion_angstrom_root_u": 18.6, "note": "The two charges differ in their bonds, so the distortion and any relaxation energy include that rebonding, which may have a barrier.", "from the edges of amorphous La₂O₃, eV": {"over_valence": 3.86, "under_conduction": 0.87}, "from the edges of amorphous SiO₂, eV": {"over_valence": 5.95, "under_conduction": 1.52}, "at the fixed atoms of charge +1": {"vertical_level_eV": 4.69, "relaxation_energy_eV": 0.83}, "at the fixed atoms of charge 0": {"vertical_level_eV": 3.07, "relaxation_energy_eV": 0.79}}}, {"charges": "0/−1", "eV": {"HSE06": 4.33, "HISS": 4.86, "TASK": 3.77, "r²SCAN": 3.52}, "against amorphous La₂O₃": {"in the gap": ["HSE06", "HISS", "TASK", "r²SCAN"]}, "in_HSE06": {"both_charges_can_be_the_lowest": true, "from the edges of amorphous La₂O₃, eV": {"over_valence": 4.33, "under_conduction": 0.39}, "from the edges of amorphous SiO₂, eV": {"over_valence": 6.43, "under_conduction": 1.05}, "at the fixed atoms of charge 0": {"vertical_level_eV": 4.96, "relaxation_energy_eV": 0.63}, "at the fixed atoms of charge −1": {"vertical_level_eV": 3.64, "relaxation_energy_eV": 0.7}, "eV in a cell of twice the area": 4.37}}, {"charges": "−1/−2", "eV": {"HSE06": 4.48, "HISS": 5.06, "TASK": 4.3}, "against amorphous La₂O₃": {"in the gap": ["HSE06", "HISS", "TASK"]}, "in_HSE06": {"both_charges_can_be_the_lowest": true, "mass_weighted_distortion_angstrom_root_u": 3.5, "from the edges of amorphous La₂O₃, eV": {"over_valence": 4.48, "under_conduction": 0.24}, "from the edges of amorphous SiO₂, eV": {"over_valence": 6.58, "under_conduction": 0.9}, "at the fixed atoms of charge −1": {"vertical_level_eV": 5.05, "relaxation_energy_eV": 0.57}, "at the fixed atoms of charge −2": {"vertical_level_eV": 3.89, "relaxation_energy_eV": 0.59}, "eV in a cell of twice the area": 4.55}}], "U = E(q+1) + E(q−1) − 2E(q), in eV, by q": {"+1": {"r²SCAN": 0.75}, "0": {"HSE06": 0.47, "HISS": 0.52, "TASK": -0.12, "r²SCAN": 0.3}, "−1": {"HSE06": 0.15, "HISS": 0.2, "TASK": 0.52}}, "charge_states": [{"charge": "+2", "formation_energy_eV": {"HSE06": -2.1, "HISS": -2.87, "r²SCAN": 1.02}, "in_HSE06": {"net_spin_moment_mu_B": 0, "atoms": [{"atom": "La29", "bonds_angstrom": {"O58": 2.253, "O75": 2.362, "O137": 2.363, "O87": 2.412, "O170": 2.551, "O194": 2.789}, "iao_charge": 1.09, "iao_charge_in_the_clean_stack": 1.1}, {"atom": "La2", "bonds_angstrom": {"O41": 2.182, "O139": 2.388, "O137": 2.401, "O193": 2.447, "O39": 2.599}, "iao_charge": 1.1, "iao_charge_in_the_clean_stack": 1.09}, {"atom": "La18", "bonds_angstrom": {"O134": 2.369, "O137": 2.396, "O88": 2.428, "O195": 2.508, "O158": 2.578, "O58": 2.671}, "iao_charge": 1.17, "iao_charge_in_the_clean_stack": 1.1}, {"atom": "La35", "bonds_angstrom": {"O87": 2.328, "O158": 2.366, "O79": 2.396, "O139": 2.506, "O137": 2.606, "O47": 2.608}, "iao_charge": 1.14, "iao_charge_in_the_clean_stack": 1.09}, {"atom": "La3", "bonds_angstrom": {"O178": 2.222, "O89": 2.245, "O168": 2.373, "O47": 2.411}, "bond_angles_degrees": [88.3, 93.3, 101.7, 102.9, 106.6, 147.2], "iao_charge": 1.1, "iao_charge_in_the_clean_stack": 1.05}, {"atom": "O195", "bonds_angstrom": {"La16": 2.272, "La22": 2.429, "La18": 2.508}, "bond_angles_degrees": [108.2, 111.3, 128.5], "iao_charge": -0.76, "iao_charge_in_the_clean_stack": -0.72}, {"atom": "La6", "bonds_angstrom": {"O188": 2.28, "O53": 2.368, "O39": 2.426, "O76": 2.468, "O154": 2.475, "O176": 2.701}, "iao_charge": 1.22, "iao_charge_in_the_clean_stack": 1.23}, {"atom": "O137", "bonds_angstrom": {"La29": 2.363, "La18": 2.396, "La2": 2.401, "La35": 2.606}, "bond_angles_degrees": [98.3, 101.1, 102.6, 103.1, 103.7, 141.8], "iao_charge": -0.72, "iao_charge_in_the_clean_stack": -0.79}], "distances_across_the_defect_angstrom": {"La29–La18": 3.73, "La29–La2": 3.75, "La2–La35": 3.79, "La29–La35": 3.84, "La18–La35": 3.91, "La2–La18": 4.53}, "new_bonds_angstrom": {"La2–O137": 2.4, "La6–O176": 2.7, "La8–O81": 2.56, "La16–O39": 2.68, "La18–O137": 2.4, "La18–O195": 2.51, "La29–O87": 2.41, "La32–O86": 2.68, "La32–O194": 2.77, "La34–O62": 2.65, "La35–O137": 2.61}, "broken_bonds_angstrom": {"La3–O195": 3.22, "La6–O137": 5.51, "La8–O56": 3.34, "La8–O168": 3.36, "La8–O195": 4.61, "La9–O83": 3.27, "La10–O195": 4.81, "La11–O58": 3.2, "La16–O87": 4.65, "La16–O137": 4.3, "La20–O178": 3.47, "La22–O137": 4.8, "La26–O39": 3.6, "La32–O188": 3.15}, "largest_move_of_a_host_atom_angstrom": {"within 5 Å": 3.28, "beyond": 0.63}, "localised_orbitals": [{"eV": 4.51, "spin": "both", "filling": 0.0, "share_on_the_near_atoms": 0.5, "largest_shares": {"La29": 0.16, "O39": 0.09, "La2": 0.07, "O191": 0.06}}], "included_correction_for_periodic_images_eV": -0.11, "near_atoms_angstrom": {"O137": [0.27, 0.16, 0.08], "La2": [0.36, -1.83, -1.26], "La35": [-2.16, -0.1, 0.99], "La29": [-0.02, 1.89, -1.51], "La18": [1.39, 1.27, 1.88], "O139": [-2.0, -1.48, -1.1], "O87": [-2.27, 1.36, -0.83], "O158": [-0.98, 0.85, 2.8], "O41": [0.56, -3.19, 0.43], "O58": [1.1, 3.13, 0.0], "O39": [2.96, -1.81, -1.3], "O79": [-2.7, -2.35, 1.59], "O195": [3.58, 1.69, 0.73], "O194": [-0.91, 0.73, -3.88], "La32": [-3.29, 0.03, -2.64], "O55": [3.49, -1.66, 1.8], "O75": [-1.21, 3.89, -1.93], "La16": [4.54, -0.32, 0.27], "O134": [2.48, 0.55, 3.86], "O193": [-0.02, -3.88, -2.53], "O88": [1.09, 2.98, 3.58], "O170": [0.83, 3.16, -3.55], "O47": [-4.64, -0.01, 1.79], "La22": [3.46, 3.67, -0.67], "O76": [-4.99, -1.04, -1.45], "O178": [-3.91, 3.28, 1.6], "La6": [4.36, -1.44, -3.24], "O154": [2.64, -2.63, -4.57], "O89": [-3.53, 2.28, 4.52], "La3": [-5.13, 2.03, 2.97], "O168": [4.21, 3.58, 3.67], "O53": [-5.44, 0.53, -3.79], "O188": [-4.75, -2.3, -4.18], "O176": [4.69, -4.12, -3.11]}}}, {"charge": "+1", "formation_energy_eV": {"HSE06": 2.61, "HISS": 2.42, "r²SCAN": 3.49}, "in_HSE06": {"net_spin_moment_mu_B": 1, "atoms": [{"atom": "La29", "bonds_angstrom": {"O58": 2.274, "O137": 2.304, "O170": 2.453, "O75": 2.486, "O194": 2.77, "La2": 3.89}, "iao_charge": 0.95, "iao_charge_in_the_clean_stack": 1.1}, {"atom": "La2", "bonds_angstrom": {"O41": 2.177, "O193": 2.31, "O139": 2.381, "O39": 2.472, "La29": 3.89}, "iao_charge": 0.98, "iao_charge_in_the_clean_stack": 1.09}, {"atom": "La18", "bonds_angstrom": {"O88": 2.283, "O134": 2.31, "O158": 2.373, "O58": 2.588, "O195": 2.856}, "iao_charge": 1.06, "iao_charge_in_the_clean_stack": 1.1}, {"atom": "La35", "bonds_angstrom": {"O87": 2.259, "O79": 2.339, "O158": 2.407, "O47": 2.463, "O139": 2.48}, "iao_charge": 1.01, "iao_charge_in_the_clean_stack": 1.09}, {"atom": "La8", "bonds_angstrom": {"O132": 2.312, "O153": 2.324, "O178": 2.395, "O66": 2.42, "O81": 2.543, "O56": 2.835}, "iao_charge": 1.08, "iao_charge_in_the_clean_stack": 1.1}, {"atom": "O168", "bonds_angstrom": {"La12": 2.347, "La3": 2.52, "La19": 2.58, "La11": 2.606}, "bond_angles_degrees": [90.2, 94.4, 98.8, 108.3, 117.9, 139.3], "iao_charge": -0.76, "iao_charge_in_the_clean_stack": -0.77}, {"atom": "O195", "bonds_angstrom": {"La16": 2.318, "La22": 2.478, "La3": 2.515, "La18": 2.856}, "bond_angles_degrees": [93.9, 99.3, 105.7, 106.4, 117.8, 127.1], "iao_charge": -0.76, "iao_charge_in_the_clean_stack": -0.72}, {"atom": "La10", "bonds_angstrom": {"O87": 2.256, "O56": 2.307, "O86": 2.383, "O75": 2.405, "O178": 2.524, "O81": 2.776}, "iao_charge": 1.05, "iao_charge_in_the_clean_stack": 1.1}], "distances_across_the_defect_angstrom": {"La29–La18": 3.87, "La29–La2": 3.89, "La2–La35": 4.03, "La18–La35": 4.18, "La29–La35": 4.72, "La2–La18": 4.94}, "new_bonds_angstrom": {"La8–O81": 2.54, "La18–O195": 2.86, "La19–O168": 2.58, "La32–O86": 3.07, "La34–O62": 2.53}, "broken_bonds_angstrom": {"La8–O168": 3.48, "La8–O195": 4.0, "La10–O195": 4.54, "La16–O87": 3.43, "La19–O177": 3.2, "La27–O55": 3.22, "La34–O126": 3.16}, "largest_move_of_a_host_atom_angstrom": {"within 5 Å": 1.15, "beyond": 0.51}, "hirshfeld_spins": {"La29": 0.28, "La2": 0.21, "La18": 0.16, "La35": 0.15}, "hyperfine_couplings_MHz": [{"atom": "La29", "isotope": "La-139", "isotropic": 621.3, "principal_values": [590.7, 591.2, 681.9]}, {"atom": "La2", "isotope": "La-139", "isotropic": 315.9, "principal_values": [281.9, 285.0, 380.9]}, {"atom": "La18", "isotope": "La-139", "isotropic": 144.2, "principal_values": [122.6, 123.9, 186.1]}, {"atom": "La35", "isotope": "La-139", "isotropic": 140.9, "principal_values": [124.8, 128.0, 169.8]}], "localised_orbitals": [{"eV": 2.63, "spin": "up", "filling": 1.0, "share_on_the_near_atoms": 0.91, "largest_shares": {"La29": 0.26, "La2": 0.18, "La18": 0.13, "La35": 0.11}}, {"eV": 4.35, "spin": "down", "filling": 0.0, "share_on_the_near_atoms": 0.81, "largest_shares": {"La29": 0.21, "La2": 0.15, "La18": 0.1, "La35": 0.09}}, {"eV": 4.75, "spin": "up", "filling": 0.0, "share_on_the_near_atoms": 0.71, "largest_shares": {"La29": 0.21, "La2": 0.16, "La18": 0.07, "O194": 0.06}}, {"eV": 5.17, "spin": "down", "filling": 0.0, "share_on_the_near_atoms": 0.46, "largest_shares": {"La18": 0.15, "La29": 0.07, "La28": 0.04, "La11": 0.03}}], "included_correction_for_periodic_images_eV": -0.03, "near_atoms_angstrom": {"La2": [0.1, -2.11, -1.42], "La29": [0.87, 1.68, -1.76], "La35": [-2.47, -0.18, 1.02], "La18": [1.35, 1.18, 2.05], "O139": [-2.18, -1.54, -1.04], "O158": [-0.95, 0.88, 2.56], "O58": [1.34, 2.89, 0.11], "O41": [0.43, -3.29, 0.39], "O137": [2.93, 0.69, -1.54], "O87": [-3.41, 1.01, -0.65], "O55": [3.21, -1.56, 1.6], "O75": [-0.99, 3.34, -1.78], "O194": [-0.73, 0.69, -3.79], "O39": [2.5, -2.56, -1.79], "O79": [-2.83, -2.42, 1.62], "La32": [-3.52, -0.17, -2.62], "La16": [4.47, -0.07, 0.28], "La10": [-3.1, 3.25, -0.65], "O195": [3.96, 1.98, 1.23], "O134": [2.41, 0.46, 3.97], "O88": [1.07, 2.89, 3.54], "O193": [-0.27, -4.11, -2.51], "O170": [1.02, 3.3, -3.6], "La22": [3.63, 3.56, -0.65], "O47": [-4.73, -0.05, 1.99], "O178": [-3.69, 3.23, 1.81], "O86": [-3.38, 2.88, -2.99], "La11": [2.19, 4.57, 2.43], "O81": [-2.69, -5.15, 0.23], "La3": [-5.23, 2.08, 2.98], "La12": [2.87, 2.39, 5.26], "O66": [-5.47, -3.47, 0.75], "O132": [3.91, 5.19, 1.01], "O56": [-5.17, 4.17, -1.08], "O168": [4.18, 3.8, 3.92], "La8": [-4.83, 5.31, 1.49], "O153": [-4.77, -4.66, 3.58], "La19": [4.26, -4.87, 5.03]}}, "higher_forms_without_the_electronic_search": {"r²SCAN": [{"eV_higher": 0.05, "net_spin_moment_mu_B": 1, "new_bonds_angstrom": {"La2–O160": 3.05}}]}}, {"charge": "0", "formation_energy_eV": {"HSE06": 6.47, "HISS": 6.76, "r²SCAN": 6.71}, "in_HSE06": {"net_spin_moment_mu_B": 0, "atoms": [{"atom": "La29", "bonds_angstrom": {"O137": 2.295, "O58": 2.319, "O75": 2.501, "O170": 2.577, "O194": 2.894, "La2": 3.971}, "iao_charge": 0.84, "iao_charge_in_the_clean_stack": 1.1}, {"atom": "La2", "bonds_angstrom": {"O41": 2.212, "O193": 2.364, "O139": 2.406, "O39": 2.426, "La29": 3.971}, "iao_charge": 0.91, "iao_charge_in_the_clean_stack": 1.09}, {"atom": "La18", "bonds_angstrom": {"O134": 2.273, "O88": 2.291, "O158": 2.303, "O58": 2.513}, "bond_angles_degrees": [76.2, 85.9, 92.1, 107.7, 124.0, 126.1], "iao_charge": 0.93, "iao_charge_in_the_clean_stack": 1.1}, {"atom": "La35", "bonds_angstrom": {"O87": 2.319, "O79": 2.326, "O47": 2.431, "O139": 2.467, "O158": 2.515}, "iao_charge": 0.94, "iao_charge_in_the_clean_stack": 1.09}], "distances_across_the_defect_angstrom": {"La29–La18": 3.77, "La2–La35": 3.88, "La18–La35": 3.95, "La29–La2": 3.97, "La29–La35": 4.74, "La2–La18": 4.95}, "largest_move_of_a_host_atom_angstrom": {"within 5 Å": 0.15, "beyond": 0.09}, "localised_orbitals": [{"eV": 3.4, "spin": "both", "filling": 1.0, "share_on_the_near_atoms": 0.89, "largest_shares": {"La29": 0.23, "La2": 0.17, "La18": 0.15, "La35": 0.14}}, {"eV": 4.84, "spin": "both", "filling": 0.0, "share_on_the_near_atoms": 0.61, "largest_shares": {"La29": 0.13, "La2": 0.1, "La18": 0.09, "O41": 0.05}}, {"eV": 4.96, "spin": "both", "filling": 0.0, "share_on_the_near_atoms": 0.72, "largest_shares": {"La29": 0.17, "La18": 0.13, "La35": 0.08, "La2": 0.07}}], "included_correction_for_periodic_images_eV": 0.0, "near_atoms_angstrom": {"La29": [0.97, 1.56, -1.61], "La2": [0.04, -2.28, -1.28], "La18": [0.94, 1.19, 2.13], "La35": [-2.48, -0.4, 0.98], "O139": [-2.3, -1.8, -1.04], "O158": [-1.21, 0.75, 2.82], "O58": [1.53, 2.78, 0.28], "O137": [3.12, 0.77, -1.5], "O41": [0.6, -3.48, 0.5], "O75": [-0.99, 3.12, -1.61], "O87": [-3.7, 0.78, -0.61], "O194": [-0.67, 0.66, -3.83], "O39": [2.38, -2.56, -1.86], "O79": [-2.88, -2.6, 1.62], "O55": [3.66, -1.74, 1.63], "La32": [-3.57, -0.49, -2.6], "O134": [2.35, 0.45, 3.76], "O88": [0.92, 2.88, 3.69], "O170": [1.03, 3.32, -3.5], "O193": [-0.29, -4.26, -2.54], "O47": [-4.64, -0.14, 2.08]}}, "change of HSE06's formation energy in a cell of twice the area, eV": -0.01, "higher_forms_without_the_electronic_search": {"HSE06": [{"eV_higher": 0.31, "net_spin_moment_mu_B": 2}], "r²SCAN": [{"eV_higher": 0.19, "net_spin_moment_mu_B": 2}]}}, {"charge": "−1", "formation_energy_eV": {"HSE06": 10.8, "HISS": 11.61, "r²SCAN": 10.23}, "in_HSE06": {"net_spin_moment_mu_B": 1, "atoms": [{"atom": "La29", "bonds_angstrom": {"O137": 2.32, "O58": 2.452, "O75": 2.532, "O170": 2.584, "O194": 2.954, "La2": 3.908}, "iao_charge": 0.76, "iao_charge_in_the_clean_stack": 1.1}, {"atom": "La2", "bonds_angstrom": {"O41": 2.312, "O193": 2.384, "O139": 2.421, "O39": 2.447, "La29": 3.908}, "iao_charge": 0.83, "iao_charge_in_the_clean_stack": 1.09}, {"atom": "La18", "bonds_angstrom": {"O134": 2.302, "O158": 2.318, "O88": 2.344, "O58": 2.436}, "bond_angles_degrees": [74.8, 85.6, 92.3, 107.9, 124.0, 125.6], "iao_charge": 0.87, "iao_charge_in_the_clean_stack": 1.1}, {"atom": "La35", "bonds_angstrom": {"O79": 2.332, "O87": 2.335, "O47": 2.441, "O139": 2.477, "O158": 2.51}, "iao_charge": 0.9, "iao_charge_in_the_clean_stack": 1.09}], "distances_across_the_defect_angstrom": {"La29–La18": 3.8, "La2–La35": 3.85, "La18–La35": 3.9, "La29–La2": 3.91, "La29–La35": 4.73, "La2–La18": 4.88}, "new_bonds_angstrom": {"La20–O73": 2.79}, "largest_move_of_a_host_atom_angstrom": {"within 5 Å": 0.32, "beyond": 0.27}, "hirshfeld_spins": {"La2": 0.34, "La29": 0.19, "La28": 0.08, "La6": 0.07}, "hyperfine_couplings_MHz": [{"atom": "La2", "isotope": "La-139", "isotropic": 426.5, "principal_values": [388.1, 419.5, 471.8]}, {"atom": "La29", "isotope": "La-139", "isotropic": 267.4, "principal_values": [221.8, 271.9, 308.4]}, {"atom": "La18", "isotope": "La-139", "isotropic": 212.4, "principal_values": [165.3, 208.3, 263.4]}, {"atom": "La35", "isotope": "La-139", "isotropic": -78.7, "principal_values": [-119.0, -73.5, -43.7]}], "localised_orbitals": [{"eV": 3.31, "spin": "up", "filling": 1.0, "share_on_the_near_atoms": 0.83, "largest_shares": {"La2": 0.2, "La29": 0.17, "La18": 0.15, "La35": 0.09}}, {"eV": 3.36, "spin": "down", "filling": 1.0, "share_on_the_near_atoms": 0.9, "largest_shares": {"La29": 0.24, "La35": 0.18, "La18": 0.17, "La2": 0.12}}, {"eV": 3.92, "spin": "up", "filling": 1.0, "share_on_the_near_atoms": 0.8, "largest_shares": {"La2": 0.21, "La29": 0.21, "La18": 0.08, "La35": 0.05}}, {"eV": 4.95, "spin": "up", "filling": 0.0, "share_on_the_near_atoms": 0.71, "largest_shares": {"La29": 0.17, "La18": 0.12, "La35": 0.1, "La2": 0.07}}, {"eV": 5.18, "spin": "up", "filling": 0.0, "share_on_the_near_atoms": 0.52, "largest_shares": {"La18": 0.12, "La29": 0.11, "O137": 0.06, "La2": 0.05}}], "included_correction_for_periodic_images_eV": -0.02, "near_atoms_angstrom": {"La29": [0.95, 1.51, -1.67], "La2": [0.09, -2.27, -1.2], "La18": [0.91, 1.21, 2.12], "La35": [-2.46, -0.4, 1.0], "O139": [-2.27, -1.79, -1.05], "O58": [1.53, 2.77, 0.36], "O158": [-1.25, 0.78, 2.85], "O137": [3.17, 0.87, -1.45], "O75": [-1.01, 3.12, -1.63], "O41": [0.71, -3.66, 0.54], "O87": [-3.71, 0.76, -0.59], "O39": [2.44, -2.62, -1.81], "O194": [-0.74, 0.72, -3.96], "O79": [-2.86, -2.61, 1.63], "O55": [3.73, -1.78, 1.64], "O134": [2.36, 0.46, 3.74], "La32": [-3.6, -0.49, -2.6], "O88": [0.94, 2.89, 3.75], "O193": [-0.24, -4.23, -2.53], "O170": [1.01, 3.31, -3.52], "O47": [-4.62, -0.15, 2.11]}}, "change of HSE06's formation energy in a cell of twice the area, eV": 0.02}, {"charge": "−2", "formation_energy_eV": {"HSE06": 15.28, "HISS": 16.67}, "in_HSE06": {"net_spin_moment_mu_B": 2, "atoms": [{"atom": "La29", "bonds_angstrom": {"O137": 2.341, "O58": 2.453, "O75": 2.586, "O170": 2.597, "O194": 3.012, "La2": 3.881}, "iao_charge": 0.7, "iao_charge_in_the_clean_stack": 1.1}, {"atom": "La2", "bonds_angstrom": {"O41": 2.329, "O193": 2.41, "O139": 2.452, "O39": 2.457, "La29": 3.881}, "iao_charge": 0.79, "iao_charge_in_the_clean_stack": 1.09}, {"atom": "La18", "bonds_angstrom": {"O158": 2.322, "O134": 2.33, "O88": 2.388, "O58": 2.496}, "bond_angles_degrees": [73.6, 85.1, 89.8, 105.4, 122.3, 128.2], "iao_charge": 0.81, "iao_charge_in_the_clean_stack": 1.1}, {"atom": "La35", "bonds_angstrom": {"O79": 2.357, "O87": 2.36, "O47": 2.468, "O139": 2.493, "O158": 2.521}, "iao_charge": 0.83, "iao_charge_in_the_clean_stack": 1.09}], "distances_across_the_defect_angstrom": {"La29–La18": 3.75, "La18–La35": 3.8, "La2–La35": 3.82, "La29–La2": 3.88, "La29–La35": 4.7, "La2–La18": 4.73}, "new_bonds_angstrom": {"La20–O73": 2.69}, "largest_move_of_a_host_atom_angstrom": {"within 5 Å": 0.41, "beyond": 0.3}, "hirshfeld_spins": {"La29": 0.36, "La2": 0.3, "La35": 0.25, "La18": 0.19}, "hyperfine_couplings_MHz": [{"atom": "La29", "isotope": "La-139", "isotropic": 124.5, "principal_values": [108.3, 121.8, 143.5]}, {"atom": "La2", "isotope": "La-139", "isotropic": 100.6, "principal_values": [80.0, 92.6, 129.2]}, {"atom": "La35", "isotope": "La-139", "isotropic": 89.7, "principal_values": [75.0, 90.7, 103.5]}, {"atom": "La28", "isotope": "La-139", "isotropic": 52.5, "principal_values": [46.7, 47.2, 63.5]}], "localised_orbitals": [{"eV": 3.43, "spin": "up", "filling": 1.0, "share_on_the_near_atoms": 0.82, "largest_shares": {"La29": 0.18, "La2": 0.15, "La18": 0.14, "La35": 0.14}}, {"eV": 3.79, "spin": "down", "filling": 1.0, "share_on_the_near_atoms": 0.86, "largest_shares": {"La29": 0.22, "La2": 0.2, "La18": 0.2, "La35": 0.11}}, {"eV": 3.99, "spin": "up", "filling": 1.0, "share_on_the_near_atoms": 0.75, "largest_shares": {"La2": 0.2, "La29": 0.2, "La18": 0.07, "La35": 0.05}}, {"eV": 4.05, "spin": "up", "filling": 1.0, "share_on_the_near_atoms": 0.8, "largest_shares": {"La29": 0.14, "La18": 0.14, "La35": 0.14, "La2": 0.07}}, {"eV": 5.42, "spin": "up", "filling": 0.0, "share_on_the_near_atoms": 0.51, "largest_shares": {"La18": 0.15, "La29": 0.12, "La2": 0.05, "O58": 0.04}}], "included_correction_for_periodic_images_eV": -0.06, "near_atoms_angstrom": {"La29": [0.94, 1.54, -1.64], "La2": [0.14, -2.22, -1.12], "La18": [0.84, 1.18, 2.09], "La35": [-2.44, -0.37, 1.0], "O139": [-2.27, -1.76, -1.07], "O58": [1.53, 2.83, 0.35], "O158": [-1.28, 0.76, 2.92], "O137": [3.19, 0.97, -1.42], "O75": [-1.02, 3.23, -1.7], "O41": [0.78, -3.72, 0.54], "O87": [-3.79, 0.75, -0.58], "O39": [2.47, -2.63, -1.8], "O194": [-0.75, 0.74, -4.0], "O79": [-2.85, -2.61, 1.63], "O134": [2.31, 0.43, 3.74], "La32": [-3.63, -0.46, -2.59], "O55": [3.76, -1.81, 1.64], "O88": [0.93, 2.89, 3.75], "O193": [-0.2, -4.16, -2.51], "O170": [1.02, 3.31, -3.54], "O47": [-4.62, -0.13, 2.14]}}, "change of HSE06's formation energy in a cell of twice the area, eV": 0.09}], "to_add_to_HSE06's_formation_energies_eV": {"with O from amorphous La₂O₃ that is in equilibrium with the element La": -5.65}, "charges_tried_and_not_held": {"r²SCAN": {"−2": "an electron lay in the stack's own empty states, wholly or in part"}}, "agreement_of_the_functionals": {"formation_energies_of_one_sign": "4 of 5"}, "run_times": ["r²SCAN relaxation in our DFT code, 20 runs (194 to 195 atoms): 94 to 886 s each on 16 vCPUs (AMD EPYC, Intel Xeon).", "search of the defect's forms with the learned potential PET-MAD, 2 runs (194 atoms): 198 to 219 s each on 16 vCPUs (AMD EPYC, Intel Xeon).", "r²SCAN single point with a search for lower states in our DFT code, 5 runs (194 to 195 atoms): 114 to 1,067 s each on 16 vCPUs (AMD EPYC, Intel Xeon, Intel Xeon 6975P-C).", "r²SCAN rough single points on the proposed forms in our DFT code, 4 runs (194 atoms): 35 to 150 s each on 16 vCPUs (AMD EPYC, Intel Xeon, Intel Xeon 6975P-C).", "relaxations with a learned potential, and not DFT, 8 runs (194 atoms): 6 to 17 s each on one shared H100.", "HSE06 relaxation in our DFT code, 8 runs (194 to 195 atoms): 402 to 2,754 s each on 16 vCPUs (AMD EPYC, Intel Xeon).", "HSE06 single point with a search for lower states in our DFT code (195 atoms): 28 s on one H200.", "HSE06 single point with a search for lower states in our DFT code, 13 runs (194 atoms): 475 to 4,512 s each on 32 vCPUs (AMD EPYC, Intel Xeon).", "HISS single point with a search for lower states in our DFT code, 5 runs (194 atoms): 500 to 5,848 s each on 32 vCPUs (AMD EPYC, Intel Xeon).", "HISS single point with a search for lower states in our DFT code (195 atoms): 43 s on one H200.", "TASK single point with a search for lower states in our DFT code, 6 runs (194 to 195 atoms): 116 to 3,945 s each on 16 vCPUs (AMD EPYC, Intel Xeon).", "HSE06 relaxation in our DFT code, 6 runs (389 to 390 atoms): 36 to 118 s each on one H100."]}